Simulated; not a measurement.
{"formula": "CsCr(SO4)2", "space_group": "P-3", "property": "refractive index and optical absorption", "method": {"name": "r²SCAN+U by independent particles, moved to HSE06's gap, without excitons, local fields, phonons or spin–orbit coupling", "program": "dft", "known_error": "We have no test on magnets, and in our tests on 54 other crystals with direct gaps over 1.2 eV, it missed the refractive index measured below the gap by 3% on average."}, "notes": ["In a magnet one shift for all transitions is crude, and those within an ion's own shell, which colour many such crystals, are missing.", "The onsets share the error of HSE06's gap. In our tests on 44 magnetic insulators of 3d metals, HSE06 missed the measured gap, mostly an edge of absorption, by 0.7 eV on average, and was usually too wide.", "The remaining notes are on the crystal's structure and ground state.", "In our tests on oxides, the gap in r²SCAN with a U missed measured ones by 0.5 eV on average, and was about as often too wide as too narrow.", "r²SCAN+U can choose the wrong magnetic order, or give one to a crystal that really has none."], "caution": "The crystal's structure or ground state is in some doubt; see the notes after the results.", "values": {"refractive_index_at_long_wavelengths": 1.65, "electronic_permittivity": 2.71, "refractive_index_at_589_nm": 1.66, "birefringence_at_long_wavelengths": 0.001, "birefringence_at_589_nm": 0.001, "abbe_number": 49, "onset_of_direct_absorption_at_1_per_μm_eV": 5.03, "onset_above_band_gap_eV": 0.06, "onset_of_direct_absorption_at_10_per_μm_eV": 5.27, "direct_absorption_at_589_nm_per_μm": 0, "efficiency_of_an_ideal_solar_cell_0.5_μm_thick_by_direct_absorption_percent": 0.0}, "structure": {"cell": {"a": 4.839, "c": 8.882}, "sites": [["Cs", "1a", 0, 0, 0], ["Cr", "1b", 0, 0, 0.5], ["S", "2d", "1/3", "2/3", 0.313], ["O", "2d", "1/3", "2/3", 0.1494], ["O", "6g", 0.0667, 0.3579, 0.3684]], "relaxed_in": "r²SCAN+U (U = 1 eV on Cr)", "starting_structure": "a calculated one from the Open Quantum Materials Database"}, "ground_state": {"method": "r²SCAN+U", "program": "dft", "energy_above_hull_meV_per_atom": 0, "magnetic_order": "ferromagnetic", "kind_of_order_is_decided_in_this_method": false}, "notes_on_the_results": {"notes": ["Every transition is moved up by 1.57 eV, which makes the least direct gap 5.01 eV, as in HSE06. The band gap in HSE06 is 4.97 eV, and without phonons nothing is absorbed between the two.", "The transition across r²SCAN+U's least direct gap, at L, is forbidden or nearly so: its Kane energy 2|p|²/m is under 0.01 eV. The first transition at that point whose mean Kane energy is 1 eV or more lies 2.95 eV higher.", "The polarisations' onsets lie close together: their spread, from where one reaches 1 per μm to where all do, is 0.02 eV.", "Up to 12 eV, the mean ε₂, smoothed by 0.1 eV, has 5 peaks, of which the lowest in energy and the most prominent are 0.53 at 5.4 eV, 1.3 at 6.0 eV, 1.9 at 7.6 eV and 2.0 at 9.0 eV.", "The remaining notes are on the crystal's structure and ground state.", "The magnetic order is undecided, since the lowest states are too close to rank with confidence."]}, "run_times": {"this_property": ["HSE06 single point with band energies (12 atoms, 36 k-points, bands at 3 k-points, spin-polarised): 30 s on 16 vCPUs (Intel Xeon).", "r²SCAN+U single point with independent-particle optics (12 atoms, 8×8×8 k-mesh, 87 bands, k·p interpolation between the k-points, spin-polarised): 77 s on 16 vCPUs (Intel Xeon).", "r²SCAN+U single point with independent-particle optics (12 atoms, 8×8×8 k-mesh, 1 k-point for the optics, 25 empty bands, spin-polarised): 40 s on 16 vCPUs (Intel Xeon).", "Together these used 39 vCPU-minutes."]}}